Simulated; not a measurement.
{"formula": "Cs3Sb2Br9", "space_group": "P-3m1", "property": "relaxed structure and ground state", "method": {"name": "LDA", "program": "dft", "in_general": "The crystal is relaxed with density functional theory in a plane-wave PAW code, using LDA, the local density approximation, with spin. DFT starts from a learned potential's guess (PET-MAD or PET-OMat) where that lies near the starting structure, and from the starting structure too where the guess goes far. A few collinear magnetic orders are tried wherever a moment survives, and the relaxation keeps the starting symmetry unless such an order lowers it. All this is at 0 K, for perfectly ordered crystals, without zero-point energy, spin–orbit coupling, a Hubbard U or long-range dispersion forces.", "caveats": ["Its PAW files were made for PBE, and in tests two programs' LDA formation energies typically differed by 0.01 eV per atom, and by 0.02 in oxides."]}, "values": {"volume_Å3_per_atom": 33.94, "density_g_per_cm3": 4.76, "formation_energy_eV_per_atom": -1.193, "band_gap_eV": 1.57, "least_direct_gap_eV": 1.6, "magnetic_order": "none"}, "structure": {"cell": {"a": 7.618, "c": 9.456}, "sites": [["Cs", "1a", 0, 0, 0], ["Cs", "2d", "1/3", "2/3", 0.3339], ["Sb", "2d", "1/3", "2/3", 0.8072], ["Br", "3e", 0.5, 0, 0], ["Br", "6i", 0.1636, 0.8364, 0.6574]], "relaxed_in": "LDA", "starting_structure": "a measured one from the Crystallography Open Database", "before_relaxation": {"space_group": "P-3m1", "cell": {"a": 7.93, "c": 9.716}, "sites": [["Cs", "1a", 0, 0, 0], ["Cs", "2d", "1/3", "2/3", 0.315], ["Sb", "2d", "1/3", "2/3", 0.82], ["Br", "3e", 0.5, 0, 0], ["Br", "6i", 0.163, 0.837, 0.655]]}}, "measured": ["Measured at an unlisted temperature: a = 7.930 Å and c = 9.716 Å (Izvestiya Akademii Nauk SSSR, Neorganicheskie Materialy 29, 410, 1993; COD 1537138). The relaxed volume is 10.2% smaller. In the measured cell, the relaxed fractional coordinates put every atom within 0.19 Å of its measured place."], "notes_on_the_results": {"notes": ["Relaxed Cs₃Sb₂Br₉: space group P-3m1, 14 atoms in the primitive cell, 33.94 Å³ per atom, 4.76 g/cm³", "Neighbours: Cs1 has 12 Br (6 at 3.81 and 6 at 3.89 Å) [CsBr₁₂ cuboctahedron]. Cs2 has 12 Br (3 at 3.79, 6 at 3.81 and 3 at 3.85 Å) [CsBr₁₂ cuboctahedron]. Sb has 6 Br (3 at 2.65 and 3 at 2.86 Å) [SbBr₆ octahedron, angles 84 to 94°]. Br1 has 2 Sb at 2.86 Å (180° apart) and 4 Cs (2 at 3.81 and 2 at 3.85 Å). Br2 has 1 Sb at 2.65 Å and 4 Cs (1 at 3.79, 2 at 3.81 and 1 at 3.89 Å).", "DFT ends in this structure both from the starting structure and from a learned potential's guess.", "Formation energy: −1.193 eV per atom, from bcc Cs (space group Im-3m), rhombohedral Sb (space group R-3m) and solid Br₂ (space group Cmce).", "Magnetism: no moments survive from a start with parallel spins.", "Band gap (LDA): 1.57 eV, indirect, from a point near k = (0.14, 0.06, 0.03) to Γ. At their nearest, the two edges' k-points lie 0.17 Å⁻¹ apart. The least direct gap is 1.60 eV, at Γ. Here k is in the reciprocal axes of the conventional cell."]}, "run_times": {"this_calculation": ["LDA single point, 3 runs (14 atoms): from 7 s (18 k-points, spin-polarised) to 7 s (100 k-points) on 4 vCPUs (AMD EPYC), summing to 21 s.", "LDA relaxation, 2 runs (14 atoms, 18 k-points): 10 s (6 steps) and 12 s (8 steps) on 4 vCPUs (AMD EPYC).", "LDA single point with band energies, 3 runs (14 atoms, 18 k-points): from 6 s (bands at 11 k-points) to 8 s (bands at 25 k-points) on 4 vCPUs (AMD EPYC), summing to 22 s.", "Together these used 4.3 vCPU-minutes."]}}